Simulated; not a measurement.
{"formula": "Ag2TeI4", "space_group": "I4/m", "property": "spin–orbit splittings at the band edges", "method": {"name": "r²SCAN with spin–orbit coupling", "program": "dft", "known_error": "In our tests on 11 semiconductors with no atom heavier than tellurium, r²SCAN's split-off energies were typically 5% under the measured ones (in Carrier and Wei, arXiv:cond-mat/0403409), while its gaps are usually too narrow, and its spin splittings have had only one test against measurement (Sakano et al., arXiv:1205.3005)."}, "notes": ["The bands, and so the gap, were made self-consistent with spin–orbit coupling, with no atom moved.", "The crystal has an inversion, which with time reversal keeps every level twofold, so no band's spins are split.", "Coordinates of k are in the reciprocal axes of the conventional cell.", "The remaining notes are on the crystal's structure and ground state.", "r²SCAN+rVV10 puts Cu's and Ag's filled d levels too high, so such a compound's gap is typically 1 to 2 eV too narrow, and can close."], "values": {"r²SCAN_gap_without_the_coupling_eV": 1.72, "r²SCAN_gap_with_the_coupling_eV": 1.7, "valence_top_at": "near k = (0.5, 0.5, 0.3)", "conduction_bottom_at": "near k = (0.47, 0.11, 0)", "valence_spin_splitting_meV": 0, "valence_spin_splitting_coefficient_α_eV_Å": 0, "conduction_spin_splitting_meV": 0, "conduction_spin_splitting_coefficient_α_eV_Å": 0}, "structure": {"cell": {"a": 8.018, "c": 7.623}, "sites": [["Ag", "4d", 0, 0.5, 0.25], ["Te", "2a", 0, 0, 0], ["I", "8h", 0.1932, 0.3191, 0]], "relaxed_in": "r²SCAN+rVV10", "starting_structure": "a calculated one from the Alexandria database"}, "ground_state": {"method": "r²SCAN+rVV10", "program": "dft", "energy_above_hull_meV_per_atom": 22, "magnetic_order": "none"}, "notes_on_the_results": {"notes": ["Without the coupling, neither edge is a threefold level that lies clear of the other bands, so no split-off energy is given."]}, "run_times": {"this_property": ["r²SCAN single point, 2 runs (7 atoms): 6 s (32 k-points) and 14 s (192 k-points) on 4 vCPUs.", "r²SCAN single point with band energies, 2 runs (7 atoms, 32 k-points): 8 s (bands at 43 k-points) and 10 s (bands at 27 k-points) on 4 vCPUs.", "r²SCAN+SOC single point with band energies (7 atoms, 32 k-points, with a search for the band edges over many further k-points): 6 s on 16 vCPUs (AMD EPYC).", "Together these used 4.1 vCPU-minutes."]}}